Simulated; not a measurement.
{"formula": "Fe3Al", "space_group": "Pm-3m", "property": "magnetic ground state among collinear orders", "method": {"name": "r²SCAN", "program": "dft", "known_error": "On metals of V to Ni other than oxides and halides in our tests, it told rightly whether a magnet has a net moment or is an antiferromagnet in 82 of 96, made strong magnets' net moments 14% too large on average, and gave moments to 13 of 22 that have no magnetic order. Its competing phases and elements may have used one too. Put on one zero, their energies agreed within 0.13 meV per atom in nine of ten, but about one magnetic run in fifty ended in another state."}, "notes": ["The moments are spins alone, and a site's is that within a sphere whose radius is about 0.4 of its atom's shortest bond.", "Moments that are too large can reverse the polarisation's sign, as they do in iron.", "r²SCAN puts the magnetic metals Cr, Fe and Co too low in energy beside many of their compounds, so one that has been made can seem unstable, most of all where that element is among its competing phases.", "In our tests r²SCAN made most magnetic metals' net moments too large, a few by over half. A weak moment can be several times too large, and even a large one may not be real."], "caution": "Some of these results are doubtful; see the notes after them.", "values": {"magnetic_order": "ferromagnetic", "kind_of_order_is_decided_in_this_method": true, "net_moment_μB_per_formula_unit": 7.21, "magnetisation_T": 1.74, "site_moments_μB": {"Fe": 2.58, "Al": -0.18}, "spin_polarisation_at_fermi_level_percent": -47, "list_of_orders": [{"order": "parallel spins", "energy_meV_per_magnetic_atom": 0}, {"order": "spins opposed in 1/3 of the Fe–Fe pairs at 2.58 Å and 1/3 at 3.64 Å", "energy_meV_per_magnetic_atom": 170}, {"order": "spins opposed in 1/4 of the Fe–Fe pairs at 2.58 Å and half at 3.64 Å", "energy_meV_per_magnetic_atom": 191}, {"order": "spins opposed in half of the Fe–Fe pairs at 2.58 Å and 2/3 at 3.64 Å", "energy_meV_per_magnetic_atom": 288}]}, "measured": ["Measured on Fe3Al (phase not stated): ordered moment 1.5 μB (for Fe, 0 K, site A).", "Measured on Fe3Al (D03, Fm-3m): ordered moment 1.46 μB (for Fe, 298 K, A site, neutron diffraction).", "Measured on Fe3Al (phase not stated): saturation magnetisation 1.4 T (13 wt% Al).", "Measured on Fe3Al (Fm-3m): saturation magnetisation 1.4 T.", "Measured on Fe3Al (Fm-3m): saturation moment per atom 1.3 μB."], "structure": {"cell": {"a": 3.643}, "sites": [["Fe", "3c", 0, 0.5, 0.5], ["Al", "1a", 0, 0, 0]], "relaxed_in": "r²SCAN", "starting_structure": "a calculated one from the Open Quantum Materials Database"}, "ground_state": {"method": "r²SCAN", "program": "dft", "energy_above_hull_meV_per_atom": 12}, "notes_on_the_results": {"notes": ["By their coarse meshes of k-points, the list's energies can be several meV off.", "The polarisation is averaged over about 0.1 eV, and is negative since it favours the minority spin.", "The crystal lies 12 meV per atom above another structure of this formula, one from our own calculations in space group R-3m.", "This is the lowest state found from eight collinear starts. The list's distances and energies, per Fe, are from rougher runs with fewer k-points, on the structure relaxed from parallel spins. With the two compared states relaxed and with the full k-points, the best other state lies 136 meV per Fe higher. The list leaves out further states, from +325 up."]}}